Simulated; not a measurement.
{"formula": "BaNd2FeS5", "space_group": "I4/mcm", "property": "orbital make-up of the electronic states", "method": {"name": "r²SCAN, with Löwdin's projections of the states", "program": "our DFT code", "known_error": "In our tests on 61 crystals, our DFT code and VASP agreed within 0.05 eV on a centre and 1 point on a share nine times in ten, but another choice of orbitals often changes a share by 10 to 60% of itself, and typically moves a centre by 0.1 eV, or by 0.3 for an early metal's d and 0.7 for a metal's p."}, "notes": ["Our DFT code projects the states on free atoms' orbitals, made orthogonal by Löwdin's method, and our own script averages over energy, so counts and shares are approximate.", "A shell's centre is the mean energy of the middle 80% of its filled states, over all its element's atoms, and its marks are the means around their 10% and 90% points. Its count includes its share of the bonds, so a formally empty shell has one too.", "Energies are from the valence-band top, and states are counted down to −12 eV, or −17 for Ba 5p, Nd 5d and S 3p. A shell may have gaps between its marks, so its centre is a mean and needn't be a level. Weight in a distant band can pull a mark far out, and the centre too.", "The shares of the highest filled and the lowest empty state are means over any states that are degenerate with them. Those within 0.3 eV can differ, since a flatter band nearby can outweigh that state.", "The rest of the states lies in shells that aren't named, such as most elements' outer s, or in no orbital, as between the atoms. Most metals' empty p shells aren't projected on, so their neighbours' counts and shares take in part of that weight.", "The empty d shell of Ba is projected on for the shares, and not for the counts.", "The d shells of Ba and Nd are wide enough to take in part of the neighbours' states, so their weight in the filled states can be too high.", "These states are calculated without spin–orbit coupling, which would split Ba 5p.", "The remaining notes are on the crystal's structure and ground state.", "Nd is calculated as trivalent, with its 4f electrons held in the core, so their moment and levels are left out. Its PAW file is pslibrary's, regenerated with an added f projector that was set by agreement with VASP.", "r²SCAN can choose the wrong magnetic order, or give one to a crystal that really has none."], "caution": "The crystal's structure or ground state is in some doubt; see the notes after the results.", "structure": {"cell": {"a": 7.89, "c": 13.5}, "sites": [["Ba", "4a", 0, 0, 0.25], ["Nd", "8h", 0.1619, 0.6619, 0], ["Fe", "4b", 0, 0.5, 0.25], ["S", "4c", 0, 0, 0], ["S", "16l", 0.1484, 0.6484, 0.3643]], "relaxed_in": "r²SCAN", "starting_structure": "a calculated one from the Materials Project"}, "values": {"filled_shells": {"Ba 5p": {"electrons_per_atom": 6.0, "centre_eV": -13.48, "lower_mark_eV": -14.1, "upper_mark_eV": -12.7}, "Nd 5d": {"electrons_per_atom": 1.9, "centre_eV": null, "lower_mark_eV": null, "upper_mark_eV": -1.8}, "Fe 3d": {"electrons_per_atom": 6.4, "centre_eV": -3.68, "lower_mark_eV": -5.3, "upper_mark_eV": -0.7}, "S 3p": {"electrons_per_atom": 4.9, "centre_eV": -3.42, "lower_mark_eV": -5.2, "upper_mark_eV": -1.8}}, "shares_within_0.3_eV_of_the_valence_band_top_percent": {"Fe 3d": 70, "Nd 5d": 14, "S 3p": 7, "Ba 5d": 2, "the rest": 6}, "shares_within_0.3_eV_of_the_conduction_band_bottom_percent": {"Fe 3d": 75, "S 3p": 15, "Nd 5d": 3, "Ba 5d": 2, "the rest": 4}, "shares_of_the_highest_filled_state_percent": {"Fe 3d": 72, "Nd 5d": 13, "S 3p": 7, "Ba 5d": 2, "the rest": 6}, "shares_of_the_lowest_empty_state_percent": {"Fe 3d": 81, "S 3p": 9, "Nd 5d": 4, "Ba 5d": 3, "the rest": 3}}, "ground_state": {"method": "r²SCAN", "program": "our DFT code", "energy_above_hull_meV_per_atom": 17, "magnetic_order_without_4f_moments": "antiferromagnetic"}, "notes_on_the_results": {"notes": ["Part of Nd 5d lies far down, among the s bands, which pull its lower mark down to −12.5 eV, and can pull its centre too, which comes out at −4.50 eV, so neither is given as a value.", "The highest energy at which Ba 5p holds most of the states is −13.52 eV, with no empty range between that and the next filled states.", "The remaining notes are on the crystal's structure and ground state.", "Calculated moments can open a gap as narrow as this crystal's in one that is really a metal, as r²SCAN's do in TaSe₂, though a real gap may also be wider."]}, "run_times": {"this_property": ["Our DFT code, r²SCAN single point with density of states, 2 runs (36 atoms, 48 k-points, 245-point k-mesh for the density of states, spin-polarised): 2.2 to 2.4 min each on 16 vCPUs (AMD EPYC).", "Of these, the runs added for the analysis of the shells (methods run: r²SCAN) used 35 vCPU-minutes.", "Of these, the runs added for the analysis of the band edges (methods run: r²SCAN) used 38 vCPU-minutes.", "A calculation may also rest on runs that weren't added for it."]}}